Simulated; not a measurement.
{"formula": "Ga2S3", "space_group": "Cc", "property": "lattice thermal conductivity", "of": {"temperature_K": 300}, "method": {"name": "the phonons' Boltzmann equation with three-phonon, four-phonon and isotope scattering, and wave-like tunnelling between branches, on forces from r²SCAN", "program": "The DFT code, phono3py 4.13 and FourPhonon 1.3, with our own scripts for the force constants", "known_error": "In our test of r²SCAN near 300 K on 44 crystals that are bonded in three dimensions, it lay typically 13% above single crystals' measured values and 50% above polycrystals', and one in ten was off by a factor of 2."}, "notes": ["The conductivity is a mean over directions, for the perfect lattice as it is at 0 K, whether or not that survives to this temperature.", "The force constants were fitted to the forces in 142 randomly displaced supercells, with Born charges found by perturbation theory with r²SCAN.", "The strongest bonds set the cubic forces' share, which says little of a loosely held atom.", "The carriers' medians are weighted by the heat that each mode carries, and that of the free path needn't be the product of the other two. These medians follow whichever modes still carry the heat, so more scattering can raise them.", "Branches are counted from the lowest at each wavevector.", "The phonons' mesh has 990 wavevectors, and a listed mode's share of the heat is that of all its equivalent wavevectors together. The modes nearest Γ also stand for the longer waves that the mesh misses, so their shares, and those of the lowest frequencies, depend on the mesh.", "Tunnelling between branches is in the conductivity, and is left out of the shares of the heat and of the medians. Tunnelling isn't calculated again for any figure in grains, with one isotope or without four-phonon scattering.", "The grains' walls are taken to scatter every phonon.", "Wavevectors q are in the reciprocal axes of the conventional cell.", "The remaining notes are on the crystal's structure and ground state.", "The gap in r²SCAN is typically 20 to 30% too narrow, by our tests."], "values": {"conductivity_W_per_m_K": 8.0, "conductivity_by_axis_W_per_m_K": {"a": 8.0, "b": 6.4, "c": 11}, "principal_conductivities_W_per_m_K": [6.4, 6.8, 11], "isotopically_pure_conductivity_W_per_m_K": 8.0, "conductivity_in_100_nm_grains_W_per_m_K": 4.0, "lattice_thermal_diffusivity_mm2_per_s": 4.8, "isochoric_heat_capacity_MJ_per_m3_K": 1.67, "heat_carriers": {"median_free_path_nm": 100, "median_speed_km_per_s": 2.4, "median_lifetime_ps": 35, "percent_of_heat_capacity_that_carries_half_the_heat": 0.85}, "frequency_below_which_heat_is_carried_cm-1": {"50%": 46, "90%": 97}, "percent_of_heat_by_frequency_cm-1": {"0 to 20": 14, "20 to 40": 31, "40 to 60": 26, "60 to 80": 14, "80 to 100": 7, "100 to 120": 4, "over 120": 5}, "percent_of_heat_by_branch": {"1": 30, "2": 27, "3": 27, "4": 3, "5": 2, "6": 2, "7 to 30": 8}, "modes_that_carry_the_most_heat": [{"branch": 3, "at": "q = (1/5, 0, −1/9)", "equivalent_wavevectors": 2, "frequency_cm-1": 29, "speed_km_per_s": 4.6, "lifetime_ps": 110, "percent_of_heat": 2.2}, {"branch": 3, "at": "q = (1/5, 1/11, −1/9)", "equivalent_wavevectors": 4, "frequency_cm-1": 36, "speed_km_per_s": 4.4, "lifetime_ps": 68, "percent_of_heat": 2.0}, {"branch": 3, "at": "q = (0, 1/11, 1/9)", "equivalent_wavevectors": 4, "frequency_cm-1": 39, "speed_km_per_s": 5.0, "lifetime_ps": 47, "percent_of_heat": 1.8}, {"branch": 3, "at": "q = (0, 1/11, 0)", "equivalent_wavevectors": 2, "frequency_cm-1": 20, "speed_km_per_s": 4.2, "lifetime_ps": 140, "percent_of_heat": 1.7}, {"branch": 1, "at": "q = (1/5, 0, −1/9)", "equivalent_wavevectors": 2, "frequency_cm-1": 17, "speed_km_per_s": 2.6, "lifetime_ps": 250, "percent_of_heat": 1.7}, {"branch": 1, "at": "q = (1/5, 1/11, −1/9)", "equivalent_wavevectors": 4, "frequency_cm-1": 19, "speed_km_per_s": 2.5, "lifetime_ps": 170, "percent_of_heat": 1.7}, {"branch": 1, "at": "q = (0, 0, 1/9)", "equivalent_wavevectors": 2, "frequency_cm-1": 16, "speed_km_per_s": 2.7, "lifetime_ps": 220, "percent_of_heat": 1.5}, {"branch": 3, "at": "q = (1/5, 0, 0)", "equivalent_wavevectors": 2, "frequency_cm-1": 28, "speed_km_per_s": 3.9, "lifetime_ps": 97, "percent_of_heat": 1.5}], "heat_capacity_weighted_anharmonic_linewidth_percent_of_frequency": 1.0, "cubic_forces_at_classical_thermal_displacements_percent_of_harmonic": 17, "four_phonon_percent_of_heat_carrying_phonons_scattering": 11, "tunnelling_percent_of_conductivity": 1}, "structure": {"cell": {"a": 11.254, "b": 6.458, "c": 7.059, "beta": 121.07}, "sites": [["Ga", "4a", 0, 0.0664, 0], ["Ga", "4a", 0.1591, 0.4023, 0.4903], ["S", "4a", 0.0303, 0.4128, 0.1076], ["S", "4a", 0.2021, 0.0893, 0.6343], ["S", "4a", 0.3631, 0.413, 0.117]], "relaxed_in": "r²SCAN", "starting_structure": "a measured one from the Crystallography Open Database"}, "ground_state": {"method": "r²SCAN", "program": "dft", "energy_above_hull_meV_per_atom": 0, "magnetic_order": "none"}, "notes_on_the_results": {"notes": ["The direction of the lowest principal value lies along b.", "The conductivity would be 14% higher without four-phonon scattering, and unchanged in the relaxation-time approximation.", "Our own correction for the longest sound waves, which phono3py's mesh samples poorly, gives 13% of the conductivity.", "A separate calculation of its harmonic spectrum, by frozen waves, found no imaginary mode at its own wavevectors."]}, "run_times": {"this_property": ["Drawing of randomly displaced supercells: 1 s on 4 vCPUs (Intel Xeon).", "r²SCAN single point, 112 runs: from 6 s (40 atoms, 2×2×2 k-mesh) to 47 s (50 atoms, 12 k-points) on 16 vCPUs, summing to 23 min.", "r²SCAN single point, 34 runs (30 atoms): from 11 s (9 k-points) to 47 s (12 k-points) on 4 vCPUs, summing to 16 min.", "r²SCAN DFPT permittivity and Born charges with their ground state (10 atoms, 72 k-points, 192-point k-mesh for the field's response in a reduced basis): 2.0 min on 16 vCPUs (Intel Xeon).", "phono3py and FourPhonon, phonon Boltzmann transport with three-phonon scattering and randomly sampled four-phonon processes, after a fit of force constants to given forces (10 atoms, 990 three-phonon q-points): 5.7 min on 16 vCPUs (AMD EPYC).", "Together these used 9.3 vCPU-hours."]}}